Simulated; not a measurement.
{"formula": "CuAgIn4", "space_group": "I4/mcm", "property": "Bader charges", "method": {"name": "r²SCAN, with Bader's analysis of the density", "program": "our DFT code", "known_error": "In our tests on over 100 crystals, our DFT code's and VASP's mean charges of an element differed by 0.01 e in the median, and by about 0.3 e at most, in perchlorates, where our DFT code's match a calculation with all the electrons."}, "notes": ["A Bader charge is not an oxidation state: in a salt it's usually smaller, and in an alloy it also counts how the atoms share the space.", "Our own script averages the atoms' charges, and gives any maximum of the density on a bond between two like atoms of a non-metal or metalloid to those atoms.", "Electrons between the atoms, as in an electride, count as an atom's unless the density has a maximum there."], "structure": {"cell": {"a": 6.734, "c": 11.208}, "sites": [["Cu", "4a", 0, 0, 0.25], ["Ag", "4c", 0, 0, 0], ["In", "16l", 0.1593, 0.6593, 0.1367]], "relaxed_in": "r²SCAN", "starting_structure": "a calculated one from the Alexandria database"}, "values": {"mean_charges_e": {"Cu": -0.32, "Ag": -0.37, "In": 0.17}, "mean_basin_volumes_Å3": {"Cu": 15.4, "Ag": 20.8, "In": 22.7}}, "ground_state": {"method": "r²SCAN", "program": "our DFT code", "energy_above_hull_meV_per_atom": 40, "magnetic_order": "none"}, "run_times": {"this_property": ["Our DFT code, r²SCAN single point with Bader charges (12 atoms, 432 k-points): 42 s on 4 vCPUs (AMD EPYC)."]}}